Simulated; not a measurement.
{"formula": "Y2Cu(SO4)2(TeO3)2", "space_group": "P-1", "property": "magnetic ground state among collinear orders", "method": {"name": "r²SCAN", "program": "dft", "known_error": "On insulators without a U in our tests, it told rightly whether a magnet has a net moment or is an antiferromagnet in 124 of 135, missed measured ordered moments by 0.4 μB on average, and gave an order to 9 of 22 that really have none."}, "notes": ["The moments are spins alone, and a site's is that within a sphere whose radius is about 0.4 of its atom's shortest bond.", "A label such as O4 counts that element's sites, in the structure's order.", "The values with spin–orbit coupling rest on a further run, with no atom moved and the spins started along c. All the others leave it out."], "caution": "Some of these results are doubtful; see the notes after them.", "structure": {"cell": {"a": 5.163, "b": 7.848, "c": 8.132, "alpha": 62.34, "beta": 74.1, "gamma": 85.29}, "sites": [["Y", "2i", 0.0677, 0.2505, 0.5206], ["Cu", "1a", 0, 0, 0], ["Te", "2i", 0.4923, 0.728, 0.1528], ["S", "2i", 0.2565, 0.7461, 0.7507], ["O", "2i", 0.147, 0.5843, 0.7393], ["O", "2i", 0.1412, 0.7438, 0.9368], ["O", "2i", 0.1772, 0.9212, 0.5934], ["O", "2i", 0.2527, 0.928, 0.1562], ["O", "2i", 0.2539, 0.5602, 0.3885], ["O", "2i", 0.2707, 0.1863, 0.7568], ["O", "2i", 0.4477, 0.2607, 0.2861]], "relaxed_in": "r²SCAN", "starting_structure": "a measured one from the Crystallography Open Database"}, "values": {"magnetic_order": "antiferromagnetic", "kind_of_order_is_decided_in_this_method": true, "net_moment_μB_per_formula_unit": 0.0, "site_moments_μB": {"Cu": [0.69, -0.69], "O4": [0.07, -0.07], "O6": [0.06, -0.06]}, "with_spin_orbit": {"sizes_of_spin_moments_μB": {"Cu": 0.69}}, "without_it_on_the_same_k_points": {"sizes_of_spin_moments_μB": {"Cu": 0.69}}, "list_of_orders": [{"order": "the ground state's order (spins opposed in all of the Cu–Cu pairs at 5.16 Å, none at 7.85 Å and none at 8.13 Å)", "energy_meV_per_magnetic_atom": -3.0}, {"order": "spins opposed in all of the Cu–Cu pairs at 5.16 Å, none at 7.85 Å and all at 8.13 Å", "energy_meV_per_magnetic_atom": -2.9}, {"order": "spins opposed in all of the Cu–Cu pairs at 5.16 Å, all at 7.85 Å and all at 8.13 Å", "energy_meV_per_magnetic_atom": -2.9}, {"order": "spins opposed in all of the Cu–Cu pairs at 5.16 Å, all at 7.85 Å and none at 8.13 Å", "energy_meV_per_magnetic_atom": -2.9}, {"order": "parallel spins", "energy_meV_per_magnetic_atom": 0}]}, "ground_state": {"method": "r²SCAN", "program": "dft", "energy_above_hull_meV_per_atom": 0}, "notes_on_the_results": {"notes": ["By their coarse meshes of k-points, the list's energies can be several meV off.", "Spins are opposed in all of the Cu–Cu pairs at 5.16 Å. The spins form alternating (100) layers, 5.0 Å apart.", "This is the lowest state found from nine collinear starts. The list's distances and energies, per Cu, are from rougher runs with fewer k-points, on the structure relaxed from parallel spins. With the full k-points, and relaxed only where that promised a gain, this state lies 3.0 meV per Cu below parallel spins. The list leaves out further states, from 0.0 up.", "Without a U, the gap in r²SCAN of a compound with moments on an open d shell can be several times too narrow."]}}